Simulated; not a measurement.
{"formula": "AgNiO2", "space_group": "R-3m", "property": "surface energy and work function", "of": {"face": "(0 0 0 1)", "terminations": ["Ag, with O at 2.08 Å beneath it as cut", "O, with Ni at 0.97 Å beneath it as cut"]}, "method": {"name": "r²SCAN on a slab", "program": "dft", "known_error": "In our r²SCAN tests on four faces of Fe and Ni, work functions were 0.25 to 1.0 eV too low, and Fe's mean surface energy matched measurement; other magnets' are untested."}, "notes": ["The slab was started in the crystal's magnetic order, and no other was tried at the face.", "The surface stress is rough: in our test on one face of a metal, it went from 0.8 to 1.9 N/m with the mesh and the thickness.", "The moments are sizes, for each element's outermost atoms, however deep those lie. Each is within a sphere whose radius is about 0.4 of its atom's shortest bond, so a change in that bond at the face changes the value by that alone.", "The cut breaks 13.5 Ag–O (2.08 Å) bonds per nm², for the two new faces together.", "The slab's two sides differ, so its energy and stress are their means, and any pair of numbers is in the order of the terminations.", "The slab's atoms weren't shaken in DFT, so any distortion that orders the orbitals at the face may have been missed. In our tests with a U on six faces whose ions have a choice of orbitals, shaking lowered two surface energies, by 12 and 23%.", "The slab is bare and stoichiometric. A learned potential (PET-OMat) chose its cut and starting positions, from which r²SCAN relaxed it, with its middle held. A reconstruction may have been missed, and no other thickness was tried.", "The remaining notes are on the crystal's structure and ground state.", "Without a U, r²SCAN can turn an insulating oxide or halide with moments into a metal.", "r²SCAN can give a metal moments that are too large, or that the real one lacks, and can choose the wrong order."], "caution": "Some of these results are doubtful; see the notes after them.", "structure": {"cell": {"a": 2.923, "c": 18.343}, "sites": [["Ag", "3a", 0, 0, 0], ["Ni", "3b", 0, 0, 0.5], ["O", "6c", 0, 0, 0.1135]], "relaxed_in": "r²SCAN", "starting_structure": "a measured one from the Crystallography Open Database", "slab": {"atoms": 12, "thickness_A": 18.3, "surface_cell": {"a": 2.92, "b": 2.92, "gamma": 120.0}}}, "values": {"mean_surface_energy_J_per_m2": 1.33, "work_function_eV": [5.01, 7.59], "mean_tensile_surface_stress_averaged_over_directions_N_per_m": 3.4, "outer_atoms_move_out_from_slab_middle_A": [{"Ag": -0.15}, {"O": -0.1}], "moment_within_spheres_of_topmost_atoms_μB": [{"Ni": 0.96}, {"Ni": 0.52}], "their_moment_within_spheres_in_the_crystal_μB": [{"Ni": 0.98}, {"Ni": 0.98}]}, "ground_state": {"method": "r²SCAN", "program": "dft", "energy_above_hull_meV_per_atom": 0, "magnetic_order": "ferromagnetic", "kind_of_order_is_decided_in_this_method": false}, "notes_on_the_results": {"notes": ["Relaxing moves Ag atoms by up to 1.7 Å, so the values are of a face that has rearranged, and may no longer end as it was cut.", "In r²SCAN+U (U = 2.4 eV on Ni) the crystal is a metal. Here it's relaxed and cut without the U, which our slabs keep only for closed shells, or for magnets with a clear gap. The slab's d or f electrons may still have settled in other orbitals than the crystal's, which isn't checked directly.", "Another cut of this face gives 1.57 J/m².", "The remaining notes are on the crystal's structure and ground state.", "The magnetic order is undecided, since the lowest states are too close to rank with confidence.", "The Ni ions lie on a symmetry axis and, by a rough count from the net moment, may have their d level partly filled, and no run started from a Jahn–Teller distortion that alternates from ion to ion. So r²SCAN could have missed a gap that needs such a distortion, or an order of the orbitals or charges."]}, "run_times": {"this_property": ["The learned potential PET-OMat, first guess at the structure, which DFT may not use (4 atoms): 7 s on 4 vCPUs (Intel Xeon).", "The learned potential PET-OMat, screening and relaxations of candidate slabs, 3 runs (at most 96 atoms): from 51 s (1 face) to 2.6 min (12 faces) on 16 vCPUs (AMD EPYC), summing to 4.5 min.", "r²SCAN relaxation in a fixed cell, 6 runs (spin-polarised, cell with vacuum): from 66 s (12 atoms, 169 k-points, 5 steps) to 5.7 min (40 atoms, 42 k-points, 7 steps) on 16 vCPUs (AMD EPYC), summing to 15 min.", "r²SCAN single point, 8 runs (spin-polarised): from 36 s (20 atoms, 171 k-points, cell with vacuum) to 5.4 min (40 atoms, 90 k-points, cell with vacuum) on 16 vCPUs (AMD EPYC), summing to 16 min.", "r²SCAN single point, 3 runs (4 atoms, spin-polarised): from 52 s (3,971 k-points) to 1.9 min (4,617 k-points) on 4 vCPUs (AMD EPYC), summing to 4.6 min.", "Together these used 9.8 vCPU-hours.", "These runs were for 6 cuts of its faces together."]}}